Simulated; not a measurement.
{"subject": "Segregation of Mg to the coincidence interface of Mo(110) with N-terminated TiN(111)", "series": ["Guests at the coincidence interface of Mo(110) with N-terminated TiN(111), in which the guest changes", "Mg at the interfaces of Mo (bcc), in which the other material or the faces that meet changes"], "method": "Plane-wave PAW r²SCAN, at a cutoff of 510 eV, with no spin–orbit coupling, zero-point energy or entropy. The periodic cell has 174 sites and one guest for every 0.98 nm² of the interface, 7.7 Å from its images. Its size is fixed, and its second interface, whose atoms are held, is 12.5 Å away across the Mo. The learned potential PET-MAD proposed forms at the interface from 42 starts. r²SCAN relaxed 8 of those forms, mostly the likeliest to be lowest. The perfect crystal, in a cell of 128 sites, was searched likewise. The starts had the guest both on sites and in holes, and an atom that it replaces goes to the perfect crystal. A guest beside a vacancy wasn't tried, and a large one may lie lower there. Nor was it tried on the sites of the TiN or inside that, where it may lie lower. Relaxations ran to 0.015 eV/Å, looser than the program's default, on 4 k-points with a Gaussian smearing of 0.25 eV. Each energy is a single point on 27 k-points, at a smearing of 0.15 eV, with a search for lower electronic states, extrapolated to no smearing. In those the program solves a few k-points and interpolates to the rest, which isn't its default, and the search's trials take a coarser mesh. The other cells' meshes are about as dense. The other methods are such single points on r²SCAN's lowest structures, scaled to their own volume of Mo: PBEsol (480 eV, lengths × 0.9932) and RPBE (480 eV, lengths × 1.008). Neighbours are an element's atoms up to 1.25 times as far as its nearest. A segregation energy is a form's energy less that of the guest's lowest form in the perfect crystal, so a negative one means that the interface binds it. Whether the guest would dissolve or precipitate isn't tested.", "known_errors": "In our tests on 6 cases at interfaces, twice the area moved the lowest segregation energy by 0.04 eV on average (8% of the mean size, and at most 0.11 eV), and the change in the work of separation by 0.07 eV on average (8% of the mean size, and at most 0.18 eV). Harder searches on other potentials found a form over 0.05 eV lower, in the bulk or at the interface, in none of 20 random cases, and on the faces in 4 of 20. None of those tests had a compound wire or SiO2. ", "lab_check": "Too few measurements could be compared to pass or fail our segregation energies at interfaces. Against the only one, a loosely measured enthalpy at Al's interface with Al₂O₃, r²SCAN bound the guest too weakly, by 57% of the measured size.", "clean_interface": {"method": "r²SCAN", "surface_cells_of_wire_and_partner": [14, 13], "angle_between_their_shortest_lattice_vectors_deg": 0.8, "wire_strain_percent": 0, "partner_principal_strains_percent": [0.2, -2.7], "wire_thickness_A": 12.5, "partner_thickness_A": 8.9, "wire_atoms_in_a_full_layer": 14, "wire_atoms_added_at_the_interface": -1, "wires_outer_layers": [{"atoms": 13, "spacing_from_the_partners_first_layer_A": 1.27}], "pairs_across_the_interface": {"Mo-N": {"shortest_A": 2.07, "within_2.7_A": {"pairs_per_nm2": 39.7, "mean_A": 2.13}}, "Mo-Ti": {"shortest_A": 2.92, "within_3.77_A": {"pairs_per_nm2": 39.7, "mean_A": 3.05}}}, "work_of_separation_J_m2": 5.24, "parted_face": "The faces keep the interface's own arrangement or number of atoms, so they aren't both perfect.", "work_of_adhesion_against_a_perfect_face_J_m2": 4.75, "work_of_parting_one_layer_within_the_wire_J_m2": 5.84, "found_by": "learned potentials' searches over translations and the number of the wire's atoms, with the lowest forms relaxed in r²SCAN. The orientation and termination were chosen, and the interface was kept sharp."}, "in_the_perfect_crystal": [{"form": "in place of Mo", "r²SCAN": {"site_without_the_guest": {"neighbours": "14 Mo at a mean 2.91 Å", "Voronoi_volume_A3": 15.6}, "guest_to_neighbours_A": {"Mo": [2.78, 2.78, 2.78, 2.78, 2.78, 2.78, 2.78, 2.78, 3.12, 3.12, 3.12, 3.12, 3.12, 3.12]}, "guest_Voronoi_volume_A3": 16.1, "largest_move_of_the_host_A": 0.05, "guest_Bader_charge_e": 1.57}}], "at_the_interface": [{"form": "in place of Mo, 0.7 Å from the plane", "such_places_per_nm2": 1.02, "r²SCAN": {"site_without_the_guest": {"neighbours": "3 N at a mean 2.13 Å and 9 Mo at a mean 2.94 Å", "Voronoi_volume_A3": 13.4}, "guest_to_neighbours_A": {"N": [2.11, 2.15, 2.18], "Mo": [2.7, 2.87, 2.95, 2.97, 2.99, 3.0, 3.03, 3.03, 3.05]}, "guest_Voronoi_volume_A3": 13.7, "largest_move_of_the_host_A": 0.07, "guest_Bader_charge_e": 1.65, "segregation_energy_eV": -1.18}}, {"form": "in place of Mo, 0.6 Å from the plane", "such_places_per_nm2": 1.02, "r²SCAN": {"site_without_the_guest": {"neighbours": "3 N at a mean 2.12 Å and 9 Mo at a mean 2.95 Å", "Voronoi_volume_A3": 13.5}, "guest_to_neighbours_A": {"N": [2.11, 2.16, 2.16], "Mo": [2.7, 2.85, 2.88, 2.99, 3.01, 3.01, 3.04, 3.07, 3.11]}, "guest_Voronoi_volume_A3": 13.8, "largest_move_of_the_host_A": 0.09, "guest_Bader_charge_e": 1.65, "segregation_energy_eV": -1.18}}, {"form": "in place of Mo, 0.7 Å from the plane", "such_places_per_nm2": 1.02, "r²SCAN": {"site_without_the_guest": {"neighbours": "3 N at a mean 2.14 Å and 9 Mo at a mean 2.93 Å", "Voronoi_volume_A3": 13.4}, "guest_to_neighbours_A": {"N": [2.12, 2.15, 2.19], "Mo": [2.7, 2.91, 2.93, 2.94, 2.96, 3.0, 3.01, 3.05, 3.05, 3.37]}, "guest_Voronoi_volume_A3": 13.7, "largest_move_of_the_host_A": 0.07, "guest_Bader_charge_e": 1.65, "segregation_energy_eV": -1.12}}, {"form": "in place of Mo, 0.6 Å from the plane", "such_places_per_nm2": 1.02, "r²SCAN": {"site_without_the_guest": {"neighbours": "3 N at a mean 2.12 Å and 8 Mo at a mean 2.91 Å", "Voronoi_volume_A3": 13.6}, "guest_to_neighbours_A": {"N": [2.11, 2.13, 2.16], "Mo": [2.72, 2.82, 2.86, 2.97, 2.99, 3.0, 3.05, 3.08, 3.28]}, "guest_Voronoi_volume_A3": 13.8, "largest_move_of_the_host_A": 0.08, "guest_Bader_charge_e": 1.64, "segregation_energy_eV": -1.1}}, {"form": "in place of Mo, 0.7 Å from the plane", "such_places_per_nm2": 1.02, "r²SCAN": {"site_without_the_guest": {"neighbours": "3 N at a mean 2.14 Å and 10 Mo at a mean 2.96 Å", "Voronoi_volume_A3": 13.3}, "guest_to_neighbours_A": {"N": [2.12, 2.15, 2.19], "Mo": [2.72, 2.85, 2.92, 2.94, 2.97, 2.99, 3.0, 3.05, 3.14, 3.28]}, "guest_Voronoi_volume_A3": 13.7, "largest_move_of_the_host_A": 0.06, "guest_Bader_charge_e": 1.65, "segregation_energy_eV": -1.04}}, {"form": "in place of Mo, 0.6 Å from the plane", "such_places_per_nm2": 1.02, "r²SCAN": {"site_without_the_guest": {"neighbours": "3 N at a mean 2.12 Å and 8 Mo at a mean 2.91 Å", "Voronoi_volume_A3": 13.5}, "guest_to_neighbours_A": {"N": [2.1, 2.13, 2.16], "Mo": [2.74, 2.79, 2.89, 2.96, 2.97, 3.0, 3.02, 3.12]}, "guest_Voronoi_volume_A3": 13.9, "largest_move_of_the_host_A": 0.08, "guest_Bader_charge_e": 1.64, "segregation_energy_eV": -1.01}}, {"form": "in place of Mo, 0.6 Å from the plane (the tightest site)", "such_places_per_nm2": 1.02, "r²SCAN": {"site_without_the_guest": {"neighbours": "3 N at a mean 2.13 Å and 10 Mo at a mean 2.96 Å", "Voronoi_volume_A3": 13.3}, "guest_to_neighbours_A": {"N": [2.14, 2.15, 2.16], "Mo": [2.79, 2.8, 2.91, 2.91, 2.97, 3.01, 3.03, 3.04, 3.12, 3.33]}, "guest_Voronoi_volume_A3": 13.7, "largest_move_of_the_host_A": 0.06, "guest_Bader_charge_e": 1.65, "segregation_energy_eV": -0.88}}, {"form": "in place of Mo, 3.0 Å from the plane (the roomiest site)", "such_places_per_nm2": 1.02, "r²SCAN": {"site_without_the_guest": {"neighbours": "12 Mo at a mean 2.89 Å and 3 N at a mean 4.04 Å", "Voronoi_volume_A3": 16.3}, "guest_to_neighbours_A": {"Mo": [2.74, 2.77, 2.78, 2.78, 2.79, 2.81, 2.82, 2.89, 3.1, 3.15, 3.17, 3.22, 3.28], "N": [3.7, 4.14, 4.15]}, "guest_Voronoi_volume_A3": 17.0, "largest_move_of_the_host_A": 0.17, "guest_Bader_charge_e": 1.55, "segregation_energy_eV": -0.13}}], "lowest_form": {"segregation_energy_eV": {"r²SCAN": -1.18, "PBEsol": -0.83, "RPBE": -0.97}, "agreement": "The methods agree on the sign. In r²SCAN, PBEsol and RPBE the interface binds the guest. They span 0.35 eV, or 30% of the largest."}, "cohesion": {"method": "The cell is parted between its two materials by 13 Å of vacuum, with a dipole correction, and relaxed. The change in the work of separation is the guest's energy on the faces less that in its lowest form at the interface (Rice and Wang's measure), so a positive one strengthens it and a negative one embrittles it. This is ideal brittle parting, with no plasticity, and it matters only as far as the guest gathers there. r²SCAN relaxed 9 of the potential's forms on the faces. Some places that would also draw an added Mo atom out of the perfect crystal aren't counted for an added guest. The two materials stay joined at the cell's second interface.", "lab_check": "This sort missed its lab check, of the sign of a guest's effect on adhesion. With the guest in the lowest form that counted on either face, r²SCAN (in some cases r²SCAN+rVV10) had the right sign in 12 of 13 cases where it lowers a measured adhesion, and in 6 of 11 where it raises one (3 of 11 before we found values on oxides' faces unsound, and stopped counting them). With the guest kept on the wire's face those were 9 of 13 and 9 of 11. Most of the measurements are loose, and a bare face can be far more reactive than a real one.", "doubts": ["Some of these results are doubtful; see the notes after them."], "with_the_guest_on_the_face_of_the_wire": {"form": "in place of Mo, 0.2 Å beyond the outermost plane of the face of Mo", "r²SCAN": {"site_without_the_guest": {"neighbours": "8 Mo at a mean 2.81 Å"}, "guest_off_that_site_A": 0.56, "guest_to_neighbours_A": {"Mo": [2.87, 2.93, 3.01, 3.03, 3.08, 3.09, 3.15, 3.54]}, "largest_move_of_the_host_A": 0.15, "guest_Bader_charge_e": 1.29, "change_in_work_function_eV": -0.04, "segregation_energy_eV": -1.87}, "change_in_work_of_separation_eV_per_guest": {"r²SCAN": -0.69, "PBEsol": -1.07, "RPBE": -0.76}}, "with_the_guest_on_the_face_of_the_other_material": {"form": "added, 1.2 Å beyond the outermost plane of the face of TiN", "r²SCAN": {"guest_to_neighbours_A": {"N": [2.03, 2.03, 2.04], "Ti": [2.79, 2.8, 2.82]}, "largest_move_of_the_host_A": 0.16, "guest_Bader_charge_e": 1.74, "change_in_work_function_eV": -2.28}}, "notes_on_the_results": {"doubts": ["So its faces are metastable, and the value of a guest that disturbs them is unsure by up to about 1.4 eV."]}}, "structure": {"about": "The lowest form at the interface, relaxed in r²SCAN, in Å, from the guest outwards. The interface is normal to z.", "cell": [[7.276, 2.573, 0.0], [-1.819, 12.863, 0.0], [-0.276, -3.55, 21.373]], "atoms": "Mg 0.00 0.00 0.00; N 1.42 -0.89 1.29; N -0.17 1.72 1.28; N -1.51 -0.90 1.29; Mo -0.42 -1.30 -2.33; Mo 1.35 2.54 0.02; Ti 1.31 0.83 2.49; Mo -1.28 1.33 -2.30; Mo -2.97 -0.07 0.05; Mo 2.99 -0.05 -0.01; Mo 1.40 1.31 -2.31; Mo 1.46 -2.65 0.01; Ti -0.09 -1.74 2.48; Mo -1.45 -2.66 0.00; Mo -1.73 2.51 0.04; Ti -1.64 0.84 2.48; Mo 2.32 -1.27 -2.27; N 2.79 1.70 1.26; N -0.14 -0.04 3.70; N -0.02 -3.51 1.30; N -3.19 1.72 1.29; Mo -3.15 -1.27 -2.29; Ti 2.84 -1.77 2.49; Ti -0.28 3.40 2.52; Ti -3.03 -1.74 2.47; Mo 0.57 -3.82 -2.26; Mo 0.54 0.05 -4.52; N 1.12 4.29 1.33; Mo 0.62 3.98 -2.30; N 2.79 -0.06 3.71; N 1.24 2.54 3.71; N 2.89 -3.52 1.31; N -2.92 -3.51 1.31; N 1.39 -2.62 3.74; N -1.55 -2.62 3.72; N -3.09 -0.04 3.69; N -1.81 4.26 1.33; N -1.71 2.54 3.73; Mo -2.20 -3.84 -2.26; Mo -2.19 0.07 -4.53; Ti 2.67 3.43 2.53; Mo -2.10 3.98 -2.31; Mo -0.38 5.07 0.05; Ti 1.34 -0.92 4.97; Ti -0.20 1.67 4.95; Mo -0.05 -5.25 0.01; Ti 1.43 -4.34 2.59; Ti -1.50 -4.35 2.57; Mo -0.35 2.65 -4.54; Ti -1.59 -0.91 4.95; Mo -1.27 -2.52 -4.49; Ti -3.23 3.41 2.57; Mo 1.47 -2.53 -4.51; Mo 3.33 -3.81 -2.27; Mo 3.27 0.05 -4.51; Mo 3.32 3.95 -2.30; Mo 2.56 5.04 0.04; Mo 2.37 2.64 -4.52; Ti 2.74 1.67 4.95; Mo 2.85 -5.24 0.02; Mo -2.92 -5.23 0.02; Mo -3.31 5.05 0.03; Mo -3.07 2.64 -4.54; Ti -3.16 1.65 4.95; Ti -0.06 -3.49 5.02; N 1.28 0.82 6.15; N 1.42 -6.06 1.33; N -0.33 5.12 3.79; N -1.49 -6.08 1.33; N -1.66 0.81 6.15; N -0.12 -1.75 6.19; N -0.03 -5.20 3.79; Ti 1.11 5.97 2.59; Ti 1.17 4.23 4.98; Mo 4.20 -2.51 -4.51; Ti 2.88 -3.48 5.04; Ti -3.01 -3.49 4.99; Ti -1.77 4.23 5.01; Mo -0.34 -5.09 -4.52; Mo -0.36 -1.22 -6.70; Mo -1.20 -6.35 -2.28; N 2.62 5.11 3.76; Mo -0.28 6.53 -2.30; Mo -1.29 1.36 -6.73; Mo 1.45 1.36 -6.72; Mo -1.25 5.22 -4.53; N 2.90 -5.19 3.79; N 2.82 -1.76 6.22; Mo 1.48 5.21 -4.53; N -2.95 -5.20 3.78; N -0.27 3.38 6.21; N -3.05 -1.75 6.15; Mo 2.37 -1.23 -6.70; Mo 2.39 -5.08 -4.52; Mo 2.46 6.54 -2.31; Ti -0.17 0.00 7.36; Ti 0.01 -6.91 2.60; N 2.52 6.81 1.32; Mo -3.09 -1.22 -6.71; N 2.67 3.38 6.18; Mo 0.57 -3.80 -6.72; N -1.52 -4.34 6.27; N 1.41 -4.34 6.31; N -3.22 3.38 6.26; Mo 0.54 3.93 -6.76; Ti 2.76 0.01 7.35; Ti 1.25 2.51 7.41; Ti -2.92 -6.91 2.59; Ti 1.34 -2.58 7.41; Mo -3.97 5.21 -4.53; Ti -1.59 -2.56 7.38; Ti -3.09 -0.03 7.38; Ti -1.71 2.50 7.42; Mo -2.17 -3.81 -6.71; Ti 1.45 -6.04 5.07; Ti -1.47 -6.06 5.08; Mo -2.17 3.93 -6.78; Mo 3.31 -3.81 -6.74; Mo 3.26 3.94 -6.75; N -0.24 1.61 8.55; N 1.12 5.95 6.28; N -1.45 -7.76 3.79; N -1.60 -0.83 8.61; Ti 2.57 6.80 5.04; N 1.36 -0.76 8.71; Mo 0.56 0.09 -8.88; Ti -0.31 5.08 7.48; N 2.72 1.67 8.55; Ti -0.06 -5.19 7.58; Mo -2.19 0.06 -8.95; N -3.17 1.55 8.59; Mo -1.26 -2.52 -8.90; N -0.18 -3.29 8.76; N 0.01 -6.92 6.32; Mo -0.35 2.62 -8.99; Mo 1.47 -2.53 -8.92; Ti 2.63 5.06 7.46; Mo -0.33 6.50 -6.77; Mo 3.28 0.07 -8.91; Ti -3.00 -5.17 7.47; Ti 2.90 -5.18 7.52; Mo 2.38 2.62 -8.98; N 1.12 4.07 8.71; Mo 2.39 6.50 -6.77; N -1.77 4.10 8.69; N 2.69 -3.29 8.80; N -2.92 -6.92 6.31; N -3.04 -3.33 8.72; Mo -3.05 6.49 -6.75; Mo -3.06 2.62 -9.02; Mo 0.20 0.31 10.16; Mo 4.19 -2.52 -8.92; Mo -0.34 -5.07 -9.01; Mo 1.22 -2.29 10.13; Mo -1.60 -2.31 10.10; Mo 2.91 0.22 10.09; Mo -0.50 3.06 10.04; Mo -2.48 0.32 10.22; Mo -1.28 5.23 -9.06; Mo 1.47 5.21 -9.06; Mo 2.13 2.89 10.20; N -1.60 -5.96 8.91; N 1.59 -6.19 8.78; Ti -1.44 -7.74 7.54; Mo -3.21 3.03 10.02; Mo -4.00 5.23 -9.02; Mo -0.55 -4.67 10.35; Mo 2.07 -4.78 10.26; Mo -3.23 -4.88 10.17; Mo 0.55 7.82 -9.01; Mo 0.17 -7.19 10.05; N -2.82 -8.80 8.74; Mo 3.05 -7.26 10.06; Mo -2.55 -7.44 10.28"}, "run_times": ["relaxations with the learned potential PET-MAD, which propose the guest's sites, 3 runs (128 to 174 atoms): 144 to 318 s each on 16 vCPUs (AMD EPYC, Intel Xeon).", "r²SCAN relaxation, 14 runs (128 to 174 atoms): 151 to 912 s each on 8 vCPUs (AMD EPYC, Intel Xeon).", "r²SCAN single point, with a search for lower electronic states, in the DFT code, 2 runs (128 to 174 atoms): 35 to 81 s each on one H200.", "r²SCAN single point, with a search for lower electronic states, in the DFT code, 5 runs (128 to 175 atoms): 50 to 133 s each on one H100.", "PBEsol stresses of the perfect crystal, for its lattice, in the DFT code (1 atoms): 5 s on 16 vCPUs (AMD EPYC).", "PBEsol single point, with a search for lower electronic states, in the DFT code, 2 runs (128 atoms): 269 to 489 s each on 16 vCPUs (AMD EPYC, Intel Xeon).", "RPBE stresses of the perfect crystal, for its lattice, in the DFT code (1 atoms): 4 s on 16 vCPUs (AMD EPYC).", "RPBE single point, with a search for lower electronic states, in the DFT code, 6 runs (128 to 175 atoms): 19 to 37 s each on one H100.", "RPBE single point, with a search for lower electronic states, in the DFT code (128 atoms): 164 s on 16 vCPUs (AMD EPYC).", "r²SCAN single point, with a search for lower electronic states, in the DFT code, 9 runs (174 atoms): 954 to 2,306 s each on 16 vCPUs (AMD EPYC, Intel Xeon).", "PBEsol single point, with a search for lower electronic states, in the DFT code, 5 runs (174 to 175 atoms): 29 to 39 s each on one H100.", "PBEsol single point, with a search for lower electronic states, in the DFT code, 2 runs (174 atoms): 30 to 34 s each on one H200.", "RPBE single point, with a search for lower electronic states, in the DFT code, 2 runs (174 atoms): 33 to 40 s each on one H200.", "r²SCAN relaxation (174 atoms): 18 s on one H200.", "r²SCAN relaxation, 13 runs (174 to 175 atoms): 22 to 34 s each on one H100."]}